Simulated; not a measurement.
{"formula": "Sc12Ni6Ge", "space_group": "Im-3", "property": "barrier to an atom's migration", "of": {"atom": "Sc", "mechanism": "vacancy", "path": "the easiest"}, "method": {"name": "a search for hops in the learned potential PET-OMat, which gave no path to be calculated in r²SCAN", "program": "UPET 0.3.1 and ASE 3.30", "known_error": "For vacancies in eight pure metals in our tests, plain r²SCAN missed measured barriers by 0.12 eV on average."}, "notes": ["Within one search, any second potential only recalculates the energies, with no atom moved, and its figures aren't given here."], "caution": "The crystal's structure or ground state is in some doubt; see the notes after the results.", "values": {"barrier_eV": null}, "structure": {"cell": {"a": 8.943}, "sites": [["Sc", "24g", 0, 0.1873, 0.297], ["Ni", "12e", 0.1323, 0, 0.5], ["Ge", "2a", 0, 0, 0]], "relaxed_in": "r²SCAN", "starting_structure": "a calculated one from the Alexandria database"}, "ground_state": {"method": "r²SCAN", "program": "dft", "energy_above_hull_meV_per_atom": 31, "magnetic_order": "ferromagnetic", "kind_of_order_is_decided_in_this_method": false}, "notes_on_the_results": {"notes": ["No barrier is given, since in the learned potential PET-OMat an atom of Ni leaves its own site and fills the vacancy, which is then no longer one of Sc.", "The search ran in the learned potential PET-OMat, in a supercell of 76 atoms that repeats every 12.6 Å, with the crystal's lattice held. The vacancy and its saddles were then relaxed again in a cell of 304 atoms (17.9 Å), whose energies are given.", "The vacancy is on a single site (1 atom of Ni has moved 2.1 Å).", "Energies are counted from the vacancy's lowest form. The lowest hops are one of 3.29 Å, with its saddle at 0.43 eV; one of 3.35 Å along ⟨100⟩, at 0.81 eV; one of 3.34 Å, at 1.36 eV. Of 6 candidate hops, 3 were followed to a saddle.", "As the potential relaxes them, without DFT, the hops that it followed to a saddle cross the crystal in all three directions at 1.36 eV, which fails a check and may be far off. That figure doesn't count as a value. Every barrier, place, length and energy here, but the perfect crystal's, comes from structures that the learned potential relaxed and DFT didn't.", "The remaining notes are on the crystal's structure and ground state.", "DFT often gives a metal weak moments that the real one lacks, so this one's may not be real."]}, "run_times": {"this_property": ["The learned potential PET-OMat, relaxations and nudged elastic bands for a vacancy's hops (75 atoms, at least 3 paths, minima and saddles relaxed again with 303 atoms): 5.3 min on 16 vCPUs (AMD EPYC)."]}}